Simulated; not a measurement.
{"formula": "La6MgZn2", "space_group": "Immm", "property": "Bader charges", "method": {"name": "r²SCAN, with Bader's analysis of the density", "program": "our DFT code", "known_error": "In our tests on over 100 crystals, our DFT code's and VASP's mean charges of an element differed by 0.01 e in the median, and by about 0.3 e at most, in perchlorates, where our DFT code's match a calculation with all the electrons."}, "notes": ["Sites are numbered by element in the order of the structure's list, and are given only where an element's atoms differ by 0.05 e or more.", "A Bader charge is not an oxidation state: in a salt it's usually smaller, and in an alloy it also counts how the atoms share the space.", "Our own script averages the atoms' charges, and gives any maximum of the density on a bond between two like atoms of a non-metal or metalloid to those atoms.", "Electrons between the atoms, as in an electride, count as an atom's unless the density has a maximum there."], "values": {"mean_charges_e": {"La": 0.56, "Mg": -0.83, "Zn": -1.27}, "charges_of_unlike_sites_e": {"La1": 0.6, "La2": 0.45, "La3": 0.64, "Mg1": -0.76, "Mg2": -0.9}, "mean_basin_volumes_Å3": {"La": 33.0, "Mg": 32.7, "Zn": 27.8}}, "structure": {"cell": {"a": 10.113, "b": 10.483, "c": 10.812}, "sites": [["La", "8l", 0, 0.2794, 0.3161], ["La", "8m", 0.2132, 0, 0.2439], ["La", "8n", 0.1862, 0.2715, 0], ["Mg", "2a", 0, 0, 0], ["Mg", "2c", 0.5, 0.5, 0], ["Zn", "4e", 0.37, 0, 0], ["Zn", "4j", 0.5, 0, 0.3827]], "relaxed_in": "r²SCAN", "starting_structure": "a calculated one from the Alexandria database"}, "ground_state": {"method": "r²SCAN", "program": "our DFT code", "energy_above_hull_meV_per_atom": 62, "magnetic_order": "none"}, "run_times": {"this_property": ["Our DFT code, r²SCAN single point with Bader charges (18 atoms, 192 k-points): 49 s on 16 vCPUs (Intel Xeon)."]}}